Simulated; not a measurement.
{"formula": "La2Mg4PdPt", "space_group": "Amm2", "property": "Bader charges", "method": {"name": "r²SCAN, with Bader's analysis of the density", "program": "our DFT code", "known_error": "In our tests on over 100 crystals, our DFT code's and VASP's mean charges of an element differed by 0.01 e in the median, and by about 0.3 e at most, in perchlorates, where our DFT code's match a calculation with all the electrons."}, "notes": ["Sites are numbered by element in the order of the structure's list, and are given only where an element's atoms differ by 0.05 e or more.", "A Bader charge is not an oxidation state: in a salt it's usually smaller, and in an alloy it also counts how the atoms share the space.", "Our own script averages the atoms' charges, and gives any maximum of the density on a bond between two like atoms of a non-metal or metalloid to those atoms.", "Electrons between the atoms, as in an electride, count as an atom's unless the density has a maximum there.", "The values leave out spin–orbit coupling."], "structure": {"cell": {"a": 8.344, "b": 4.327, "c": 10.465}, "sites": [["La", "2a", 0, 0, 0], ["La", "2b", 0.5, 0, 0.12], ["Mg", "4c", 0.1969, 0, 0.7142], ["Mg", "4c", 0.3061, 0, 0.4033], ["Pd", "2a", 0, 0, 0.2819], ["Pt", "2b", 0.5, 0, 0.834]], "relaxed_in": "r²SCAN", "starting_structure": "a calculated one from the Open Quantum Materials Database"}, "values": {"mean_charges_e": {"La": 1.2, "Mg": 0.98, "Pd": -3.02, "Pt": -3.3}, "charges_of_unlike_sites_e": {"La1": 1.17, "La2": 1.23}, "mean_basin_volumes_Å3": {"La": 26.5, "Mg": 12.7, "Pd": 41.6, "Pt": 43.6}}, "ground_state": {"method": "r²SCAN", "program": "our DFT code", "energy_above_hull_meV_per_atom": 1, "magnetic_order": "none"}, "run_times": {"this_property": ["Our DFT code, r²SCAN single point with Bader charges (8 atoms, 480 k-points): 44 s on 4 vCPUs (AMD EPYC)."]}}